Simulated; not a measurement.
{"formula": "La3S4", "space_group": "I-43d", "property": "the elastic constants, and the bulk, shear and Young's moduli, in a hybrid", "method": {"name": "small strains in a hybrid, starting from the crystal as relaxed in B3LYP", "program": "dft", "run_in": "B3LYP", "as_run": ["There are no elastic constants in B3LYP. A strained cell's energy doesn't fit a stress that is linear in the strain, as happens near an instability. That was in r²SCAN at B3LYP's lattice, where the cells are first relaxed, so none was run in B3LYP."], "in_general": "The crystal is strained slightly along each independent direction, in the hybrid that relaxed it and its own magnetic order. Each cell's atoms are relaxed on a coarse k-mesh, and r²SCAN's change of stress on a fine one corrects for that, except in a magnetic or correlated insulator, or where a strain nearly closes r²SCAN's gap. The moduli are Hill's means at 0 K. The DFT code relaxes the crystal and each strained cell's atoms, and gives the stresses. Our own scripts combine them and fit the constants."}, "structure": {"cell": {"a": 8.874}, "sites": [["La", "12a", 0.375, 0, 0.25], ["S", "16c", 0.0721, 0.0721, 0.0721]], "relaxed_in": "B3LYP", "starting_structure": "a measured one from the Crystallography Open Database"}, "values": {"bulk_modulus_in_GPa": null, "shear_modulus_in_GPa": null, "Young's_modulus_in_GPa": null}, "notes_on_the_results": {"notes": ["There are no elastic constants in B3LYP. A strained cell's energy doesn't fit a stress that is linear in the strain, as happens near an instability. That was in r²SCAN at B3LYP's lattice, where the cells are first relaxed, so none was run in B3LYP."]}, "run_times": {"this_calculation": ["r²SCAN relaxation in a fixed cell for the elastic constants, 3 runs (14 atoms, 8×8×8 k-mesh): from 17 s (3 steps) to 2.5 min (9 steps) on 16 vCPUs (AMD EPYC), summing to 4.3 min."]}}